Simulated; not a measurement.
{"material": "amorphous In₈₂Zn₁₃Sn₅ oxide", "family": "amorphous oxide semiconductors", "design": {"base": "In", "second": "Zn", "second_percent": 13, "third": "Sn", "third_percent": 5, "fourth": null, "fourth_percent": 0}, "nominal_atomic_percent": {"In": 33.33, "O": 59.35, "Sn": 2.03, "Zn": 5.28}, "method": "The learned potential PET-MAD-S 1.6 cooled 6 melts of about 101 atoms (starting temperature 3100 to 3400 K) at 67 to 200 K/ps, with its pressure corrected to DFT's, to 45% of their starting temperature, and then to 300 K in a few ps. r²SCAN+rVV10 then relaxed each glass's atoms and volume at 0 K. Springs kept the hot anions from pairing. So fast a quench leaves more disorder than a real glass has, and the composition may really crystallise or unmix. VASP then calculated the cells in r²SCAN+rVV10 at one k-point, without spin. A cell counts as relaxed if no force is over 0.15 eV/Å. A learned potential proposes how the ions follow a strain or a field, and directions in which it slides are pinned. That can leave one cell's modulus a fifth too high. The moduli are Voigt's averages, an upper bound. Neighbours are counted within 1.32 times the cation's usual distance to its three nearest anions, and their means are over the cations. The mean bond length averages each kind of bond's median. The formation energy is from the elements' crystals and molecules, whose runs had their own cutoff and k-meshes, with no correction. The electrons' responses are plain r²SCAN's. ε∞ is from our DFT code, by perturbation theory on a 3×3×3 mesh, with the cells as VASP had relaxed them. The ions' part of κ is VASP's, with Born charges from a finite field at one k-point. The spectrum is VASP's, of independent electrons on a 3×3×3 mesh, with the empty bands raised by HSE06's shift. Tauc's line is fitted where α is 30,000 to 200,000 per cm, and no gap is given where it ends well below the cells' lowest transitions. The index is at 633 nm, from our DFT code's ε∞, with that spectrum's dispersion.", "check_against_measurements": {"summary": "Against measurements on dense films and bulk glasses of oxides and oxynitrides, this method's mean error, and its root-mean-square error in a change, were: density 1% low and 5% (45 cases); Young's modulus 18% low and 21% (29 cases); index 1% high and 3% (34 cases); dielectric constant κ 3% low and 37% (76 cases); Tauc gap 13% low and 23% (31 cases, and 1 with no value). Over amorphous materials of all sorts, they were 1% high and 2% for 50 bond lengths, and 1% high and 13% for 53 coordination numbers. No formation energy or thermal conductivity was compared. Those cases had ε∞ from VASP's finite field at one k-point, so the index and κ with our DFT code's ε∞ haven't been compared with measurements.", "properties": {"density": {"bar": "met", "least_change_taken_as_resolved": "12%"}, "Young's modulus": {"bar": "missed, with an error in a change of 21% (23% among films), against a bar of 11% and 64% for predicting no change", "least_change_taken_as_resolved": "26%"}, "refractive index": {"bar": "missed, with an error in a change of 4.1% among films, against a bar of 3.5% and 19% for predicting no change", "least_change_taken_as_resolved": "7%"}, "dielectric constant κ": {"bar": "missed, with an error in a change of 37% (45% among films), against a bar of 15% and 90% for predicting no change", "least_change_taken_as_resolved": "57%"}, "mean bond length": {"bar": "missed, with an error in a change of 2.7% among films, against a bar of 2% and 22% for predicting no change", "least_change_taken_as_resolved": "4%"}, "mean coordination number": {"bar": "missed, with an error in a change of 13% (15% among films), against a bar of 10% and 69% for predicting no change", "least_change_taken_as_resolved": "17%"}}}, "caution": "Some of these results are doubtful; see the notes after them.", "density_g_per_cm3": {"mean": 6.828, "standard_error": 0.038, "cells": 5}, "youngs_modulus_gpa": {"mean": 113.899, "standard_error": 5.026, "cells": 5}, "refractive_index": {"mean": 2.219, "standard_error": 0.009, "cells": 4}, "static_dielectric_constant": {"mean": 18.445, "standard_error": 3.178, "cells": 4}, "mean_coordination": {"mean": 5.544, "standard_error": 0.042, "cells": 5}, "mean_bond_length_angstrom": {"mean": 2.148, "standard_error": 0.003, "cells": 5}, "formation_energy_ev_per_atom": {"mean": -1.76, "standard_error": 0.007, "cells": 5}, "reuss_lower_bound_on_youngs_modulus_gpa": 98.674, "neighbours": {"In": {"O": {"number": 5.682, "median_distance_angstrom": 2.166}}, "O": {"In": {"number": 3.209, "median_distance_angstrom": 2.166}, "Sn": {"number": 0.196, "median_distance_angstrom": 2.086}, "Zn": {"number": 0.389, "median_distance_angstrom": 2.026}}, "Sn": {"O": {"number": 5.9, "median_distance_angstrom": 2.086}}, "Zn": {"O": {"number": 4.5, "median_distance_angstrom": 2.026}}}, "notes_on_the_results": {"remarks": ["1 of the 6 melts showed Bragg peaks at first, and ended amorphous only when cooled again, faster.", "1 of the 6 melts ended with crystallites or stacked layers, and is left out.", "HSE06's highest filled and lowest empty levels at Γ, which may be a defect's, lie 1.99, 2.06, 1.89, 2.03 eV apart in the cells. It puts the six levels on each side of the gap 1.10 eV further apart, on average, than r²SCAN does.", "No Tauc gap is given, since the fitted line ends below the cells' lowest transitions.", "The cells' own indices are 2.240, 2.196, 2.218, 2.223, and those cells' mean density is 6.799 g/cm³.", "These cells' mean spectrum absorbs at the index's wavelength (α is about 2,000 cm⁻¹), so that figure is the real part."]}, "run_times": ["r²SCAN response to a field in our DFT code, 4 runs (101 to 103 atoms): 29 to 48 s each on one H100."]}